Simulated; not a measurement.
{"formula": "Rb2LiNbS4", "space_group": "Fddd", "property": "electric field gradients and quadrupole couplings", "method": {"name": "r²SCAN+rVV10", "program": "dft", "known_error": "In our tests on 74 crystals, 83 quadrupole couplings of various elements lay typically 10% from the measured ones, and within 25% four times in five, though small ones can be far off."}, "notes": ["The gradients are for atoms at rest. Vzz is the tensor's principal value of largest size. A coupling is the size of eQVzz/h, for the isotope's tabulated quadrupole moment Q (Stone, IAEA, INDC(NDS)-0833, 2021).", "The remaining notes are on the crystal's structure and ground state.", "The gap in r²SCAN+rVV10 is typically 20 to 30% too narrow, by our tests."], "caution": "Some of these results are doubtful; see the notes after them.", "values": {"sites": {"Rb": {"Vzz_1e21_V_per_m2": 3.65, "asymmetry": 0.7, "isotope": "87Rb", "quadrupole_coupling_size_MHz": 11.8, "highest_NQR_line_MHz": 6.35}, "Li": {"Vzz_1e21_V_per_m2": -0.032, "asymmetry": 0.96, "isotope": "7Li", "quadrupole_coupling_size_MHz": 0.03, "highest_NQR_line_MHz": 0.017}, "Nb": {"Vzz_1e21_V_per_m2": -3.41, "asymmetry": 0.48, "Vzz_axis": "along a", "isotope": "93Nb", "quadrupole_coupling_size_MHz": 26.4, "highest_NQR_line_MHz": 4.31}, "S": {"Vzz_1e21_V_per_m2": -0.75, "asymmetry": 0.83, "isotope": "33S", "quadrupole_coupling_size_MHz": 1.27, "highest_NQR_line_MHz": 0.702}}}, "structure": {"origin_choice": 2, "cell": {"a": 5.816, "b": 13.294, "c": 23.58}, "sites": [["Rb", "16g", 0.125, 0.125, 0.3014], ["Li", "8a", 0.125, 0.125, 0.125], ["Nb", "8b", 0.125, 0.125, 0.625], ["S", "32h", 0.1095, 0.2758, 0.8216]], "relaxed_in": "r²SCAN+rVV10", "starting_structure": "a calculated one from the Alexandria database"}, "ground_state": {"method": "r²SCAN+rVV10", "program": "dft", "energy_above_hull_meV_per_atom": 28, "magnetic_order": "none"}, "notes_on_the_results": {"notes": ["By Löwdin's projections, Nb's d orbitals hold 3.93 electrons, and dxy + dx²−y² − (dxz + dyz)/2 − dz² is −0.06, with z along the axis of Vzz. These counts move charge from anions to cations, so they compare only between sites with like neighbours, and to about 0.03 electron. A positive imbalance makes Vzz more positive, but uneven p orbitals, which aren't counted, often outweigh it.", "Where the asymmetry is near 1, Vzz's sign and axis say little.", "The remaining notes are on the crystal's structure and ground state.", "The crystal lies 28 meV per atom above another structure of this formula, a measured one (COD 1535648) in space group P-1."]}, "run_times": {"this_property": ["r²SCAN+rVV10 single point with electric field gradients (16 atoms, 120 k-points): 9 s on 16 vCPUs (Intel Xeon).", "r²SCAN+rVV10 single point (16 atoms, 120 k-points): 20 s on 16 vCPUs (Intel Xeon).", "Together these used 7.7 vCPU-minutes."]}}